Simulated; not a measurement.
{"formula": "Cs2GaCrF6", "space_group": "Fm-3m", "property": "magnetic ground state among collinear orders", "method": {"name": "r²SCAN+U (U = 1 eV on Cr)", "program": "dft", "known_error": "On oxides and halides with a U in our tests, it told rightly whether a magnet has a net moment or is an antiferromagnet in 158 of 184, missed measured ordered moments by 0.3 μB on average, and gave an order to 10 of 11 that really have none. Its competing phases and elements may have used any of our builds. Put on one zero, their energies agreed within 0.13 meV per atom in nine of ten, but about one magnetic run in fifty ended in another state."}, "notes": ["The moments are spins alone, and a site's is that within a sphere whose radius is about 0.4 of its atom's shortest bond.", "In our tests on five chlorides and bromides, the gap in r²SCAN with a U was up to 1.5 eV too narrow. We have tested no fluoride, whose gap may be several eV too narrow."], "caution": "Some of these results are doubtful; see the notes after them.", "values": {"magnetic_order": "antiferromagnetic", "kind_of_order_is_decided_in_this_method": true, "net_moment_μB_per_formula_unit": 0.0, "site_moments_μB": {"Cr": [2.43, -2.43]}, "list_of_orders": [{"order": "the ground state's order (spins opposed in half of the Cr–Cr pairs at 6.33 Å)", "energy_meV_per_magnetic_atom": -0.7}, {"order": "spins opposed in 2/3 of the Cr–Cr pairs at 6.33 Å", "energy_meV_per_magnetic_atom": -0.3}, {"order": "parallel spins", "energy_meV_per_magnetic_atom": 0}, {"order": "no moments", "energy_meV_per_magnetic_atom": 3891}]}, "structure": {"cell": {"a": 8.948}, "sites": [["Cs", "8c", 0.25, 0.25, 0.25], ["Ga", "4a", 0, 0, 0], ["Cr", "4b", 0.5, 0.5, 0.5], ["F", "24e", 0.2845, 0, 0]], "relaxed_in": "r²SCAN+U (U = 1 eV on Cr)", "starting_structure": "a calculated one from the Alexandria database"}, "ground_state": {"method": "r²SCAN+U", "program": "dft", "energy_above_hull_meV_per_atom": 77}, "notes_on_the_results": {"notes": ["By their coarse meshes of k-points, the list's energies can be several meV off.", "The lowest orders that were compared lie within 1 meV per magnetic atom of each other, so in this method the crystal would order only below about 10 K, if at all, unless other pairs of spins couple more strongly.", "Spins are opposed in half of the Cr–Cr pairs at 6.33 Å and in all at 8.95 Å. The spins form alternating (111) layers, 5.2 Å apart. With its spins parallel, the net moment is 3.00 μB per formula unit, which counts the spin outside the spheres too.", "This is the lowest state found from four collinear starts. The list's distances and energies, per Cr, are from rougher runs with fewer k-points, on the structure relaxed from parallel spins. With the full k-points, and relaxed only where that promised a gain, this state lies 0.7 meV per Cr below parallel spins. Relaxing this order promised next to no gain, so its structure is the one to which the parallel start relaxed. In the list, the state at +3891 is a metal."]}}